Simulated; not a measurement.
{"molecule": "Bi(SH)2", "what": "The cross section and rate for the ionisation of bis(sulfanyl)bismuth by electrons, with its polarisability, in the gas", "formula": "H2BiS2", "ligands": {"SH": "sulfanyl"}, "about": "Each species is calculated as one molecule in vacuum, in its lowest form found. Molecules are chosen to fill series, and some have never been made.", "series": ["The ions of M(SH)2, in the gas", "The ions of BiX2, in the gas", "The ions of Bi(SH)ₙ, in the gas"], "method": {"structure": "The lowest form found of the neutral, a doublet, from starts that the learned potential OrbMol-v2 proposed. It was relaxed in ωB97X-D3(BJ), in PySCF.", "cross_section": "The binary-encounter-Bethe (BEB) model of Kim and Rudd (Phys. Rev. A 50, 3954), a formula with no fitted constant, on the binding and kinetic energies of Hartree–Fock orbitals from PySCF 2.15.1. Those are in def2-TZVP. The level with the largest share (91%) of the orbital that ωB97X-D3(BJ)'s ion lacks is moved to ωB97M-V's vertical ionisation energy, as is any that lies above that, and the others keep Hartree–Fock's energies, which are often too deep. The rates depend strongly on those levels, so they're rougher than the peak. It's the total over all the ions that a collision gives, but leaves out excitation followed by autoionisation. Orbitals of like energies are listed together. Atoms beyond Ne have that basis uncontracted, and SBKJC core potentials, after Huo and Kim (Chem. Phys. Lett. 319, 576). Ionisation from those cores is left out.", "on_G₀W₀'s_levels": "The same sum, on ωB97X-D3(BJ)'s orbitals in that basis, with their binding energies from PySCF's G₀W₀ (density-fitted, by analytic continuation), and with no level moved. Each estimates a band of the photoelectron spectrum, without spin–orbit coupling, though beyond about 20 eV a real band often breaks up into satellites. Levels that DFT puts deeper than 40 eV only keep DFT's energies, and are marked so. A level's make-up is Löwdin's, in the free atoms' orbitals. Each spin has levels of its own, which only roughly stand for the ion's multiplets.", "dipole_and_polarisability": "ωB97M-V without its VV10 term, in PySCF, with all electrons in x2c-TZVPPall and diffuse functions. The polarisability is the electronic part alone, from the dipole in small static fields."}, "checks_against_measurements": ["On 13 measured peak cross sections of main-group molecules (etchants, CO2 and halides of Si, Ga, Ge and Sn), BEB on Hartree–Fock's levels is off by a mean of 1.54 Å² (20.6%), and it misses the limits that were set beforehand (20% in values, 50% in their differences, and 85% of those with the right sign). Its mean signed error is -9.8%, and its largest is 3.71 Å². Its differences between related molecules are 38% off, and 10 of the 11 that are clearly not zero have the right sign. On those 13, BEB on G₀W₀'s levels is off by 22.7%, and misses the limits too. On 7 more (alcohols, oxides of nitrogen and C2H2), which are too few to judge, the two are off by 12.5% and 20.6%, or 16.1% and 19.5% with a rough value for SiMe4.", "The rates, and the cross sections away from the peak, aren't checked.", "On 240 measured photoelectron bands up to 20 eV, of 50 small closed-shell molecules with no metal (matched in order), G₀W₀ is off by a mean of 0.24 eV (1.6%) and at most 1.0 eV, which passes the limit of 3% that was set beforehand. On 58 measured first bands of closed shells, many with heavy atoms, G₀W₀ is off by a mean of 0.15 eV (1.3%) and at most 0.5 eV, which passes the limit of 3% that was set beforehand. Radicals' aren't checked.", "On 16 measured polarisabilities (of hydrides, halides, three metallocenes and OsO4), ωB97M-V is off by a mean of 0.31 Å³ (3.6%), which passes the limit of 6% that was set beforehand, as do its trends. It had no case like this one, so this counts as unchecked."], "vertical_ionisation_energy_eV": {"ωB97M-V": 7.71, "PBE0-D3(BJ)": 7.62, "r²SCAN-D4": 7.59, "B2GP-PLYP-D3(BJ)": 7.56, "CCSD(T)": 7.57}, "Hartree–Fock_orbitals_[binding_eV,kinetic_eV,electrons]": [[8.2, 13.8, 1, "moved to the ionisation energy"], [9.8, 17.2, 1], [10.1, 17.6, 2], [10.5, 17.0, 1], [10.9, 15.2, 1], [11.3, 15.9, 2], [11.7, 15.2, 1], [14.3, 17.9, 2], [14.9, 17.5, 2], [19.0, 11.5, 1], [20.5, 11.3, 1], [25.5, 12.1, 2], [26.6, 10.0, 2]], "BEB_cross_section_Å²": {"8 eV": 0.055, "10 eV": 0.473, "12 eV": 1.68, "15 eV": 3.93, "20 eV": 7.19, "30 eV": 10.9, "50 eV": 13.0, "70 eV": 12.9, "100 eV": 11.8, "200 eV": 8.6, "500 eV": 4.72, "1000 eV": 2.78}, "its_peak": {"eV": 56, "Å²": 13.1}, "BEB_rate_coefficient_for_Maxwellian_electrons_m³_per_s": {"kT = 2 eV": {"value": 8.7e-16, "with_the_methods'_highest_and_lowest_ionisation_energies": [8.7e-16, 9.2e-16]}, "kT = 3 eV": {"value": 5.4e-15, "with_the_methods'_highest_and_lowest_ionisation_energies": [5.4e-15, 5.6e-15]}, "kT = 5 eV": {"value": 2.8e-14, "with_the_methods'_highest_and_lowest_ionisation_energies": [2.8e-14, 2.9e-14]}, "kT = 10 eV": {"value": 1.2e-13, "with_the_methods'_highest_and_lowest_ionisation_energies": [1.2e-13, 1.2e-13]}}, "on_G₀W₀'s_levels": {"G₀W₀_levels_[binding_eV,kinetic_eV,electrons,make-up]": [[7.8, 13.8, 1, "70% Bi 6p, 27% S 3p"], [9.5, 17.8, 2, "90% S 3p"], [9.7, 17.9, 1, "89% S 3p"], [10.0, 17.2, 1, "78% S 3p"], [10.6, 15.1, 1, "58% S 3p, 31% Bi 6p"], [10.9, 15.8, 2, "68% S 3p, 24% Bi 6p"], [11.2, 15.7, 1, "73% S 3p, 22% Bi 6p"], [13.5, 18.1, 2, "60% S 3p, 20% H 1s"], [14.1, 17.5, 2, "56% S 3p, 25% H 1s"], [17.7, 11.7, 1, "64% Bi 6s"], [18.5, 11.8, 1, "63% Bi 6s"], [21.9, 12.2, 2, "74% S 3s"], [22.8, 9.8, 2, "60% S 3s"]], "BEB_cross_section_Å²": {"8 eV": 0.0449, "10 eV": 0.557, "12 eV": 2.03, "15 eV": 4.54, "20 eV": 8.03, "30 eV": 12.1, "50 eV": 14.3, "70 eV": 14.0, "100 eV": 12.8, "200 eV": 9.22, "500 eV": 5.03, "1000 eV": 2.96}, "its_peak": {"eV": 54, "Å²": 14.3}, "BEB_rate_coefficient_for_Maxwellian_electrons_m³_per_s": {"kT = 2 eV": 9.9e-16, "kT = 3 eV": 6.2e-15, "kT = 5 eV": 3.2e-14, "kT = 10 eV": 1.3e-13}, "agreement": "Its first level, at 7.76 eV, is 1% above ωB97M-V's vertical ionisation energy without its spin–orbit shift. Its peak is 9% above that on Hartree–Fock's levels, and its rate at kT = 3 eV is 14% above theirs."}, "in_ωB97M-V": {"dipole_moment_D": 1.68, "mean_polarisability_Å³": 14.0}, "atoms_in_ωB97X-D3(BJ)_Å": "Bi 0.000 0.000 0.000; S 0.385 0.169 -2.447; H 0.237 -1.146 -2.652; S -1.842 -1.656 -0.166; H -2.421 -1.036 -1.203", "run_times": ["ωB97X-D3(BJ) relaxations of a neutral species, with its vibrations, and its single points in four functionals and with spin–orbit coupling, and its ions at that structure, its Hartree–Fock orbitals and its dipole in small fields, in PySCF (5 atoms): 457 s on 4 vCPUs (AMD EPYC).", "ωB97X-D3(BJ) single points of a neutral and its cation, with the neutral's Hartree–Fock orbitals and G0W0 levels, in PySCF (5 atoms): 52 s on 4 vCPUs (AMD EPYC)."]}